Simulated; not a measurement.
{"formula": "CaYb(CN2)I2", "space_group": "Cm", "property": "spin–orbit splittings at the band edges", "method": {"name": "r²SCAN with spin–orbit coupling", "program": "dft", "known_error": "In our tests on 11 semiconductors with no atom heavier than tellurium, r²SCAN's split-off energies were typically 5% under the measured ones (in Carrier and Wei, arXiv:cond-mat/0403409), while its gaps are usually too narrow, and its spin splittings have had only one test against measurement (Sakano et al., arXiv:1205.3005)."}, "notes": ["The bands, and so the gap, were made self-consistent with spin–orbit coupling, with no atom moved.", "Coordinates of k are in the reciprocal axes of the conventional cell.", "The remaining notes are on the crystal's structure and ground state.", "r²SCAN binds trivalent Yb too weakly, by about 0.6 eV for each Yb atom beyond its usual error, and divalent YbCl₂ by 0.4, in our tests against measurement.", "r²SCAN puts ytterbium's filled 4f states too high, so the real gap may be much wider than r²SCAN's.", "With spin–orbit coupling a gap in r²SCAN+rVV10 is usually too narrow, so it needn't be nearer the real one than the gap without."], "caution": "Some of these results are doubtful; see the notes after them.", "structure": {"cell": {"a": 9.236, "b": 4.073, "c": 9.376, "beta": 95.95}, "sites": [["Ca", "2a", 0, 0, 0], ["Yb", "2a", 0.3795, 0, 0.675], ["C", "2a", 0.6893, 0, 0.8358], ["N", "2a", 0.5664, 0, 0.8751], ["N", "2a", 0.8125, 0, 0.7968], ["I", "2a", 0.063, 0, 0.5126], ["I", "2a", 0.3168, 0, 0.1638]], "relaxed_in": "r²SCAN+rVV10", "starting_structure": "a calculated one from the Open Quantum Materials Database"}, "values": {"r²SCAN_gap_without_the_coupling_eV": 1.08, "r²SCAN_gap_with_the_coupling_eV": 0.62, "valence_top_at": "near k = (0.02, 0.19, 0)", "conduction_bottom_at": "near k = (0.01, 0.01, −0.06)", "valence_spin_splitting_meV": 43, "conduction_spin_splitting_meV": 5, "conduction_spin_splitting_coefficient_α_eV_Å": 0.1}, "ground_state": {"method": "r²SCAN+rVV10", "program": "dft", "energy_above_hull_meV_per_atom": 23, "magnetic_order": "none"}, "notes_on_the_results": {"notes": ["r²SCAN's gap with the coupling, 0.62 eV, is well under HSE06's, 3.07, which can make the spin splittings many times too large.", "Without the coupling, neither edge is a threefold level that lies clear of the other bands, so no split-off energy is given.", "Spins at the valence edge: the next level's spin isn't opposed to the edge's. The edge and the nearest level with an opposed spin lie 43 meV apart, with their spins roughly along [1 0 1]. The edge is a valley away from the k-points at which time reversal makes them meet, so it has no linear coefficient. Of such points the band comes nearest to the edge at Γ, 25 meV lower, near which its branches part by 2αk, with α of 0.13 eV Å along [0 1 0] and next to nothing across it.", "Spins at the conduction edge: the band's two branches lie 5.4 meV apart. The edge lies 0.043 Å⁻¹ from Γ, where time reversal makes them meet, and 1.7 meV lower than the band there. Near Γ they part by 2αk, with a linear coefficient α of 0.10 eV Å roughly across [1 0 1] and next to nothing along it. The spins circle round the point at right angles to k, in Rashba's pattern. Their component along any one axis makes up at most 54% of their squared length, with each direction of k weighted by its splitting squared. Rashba's pattern makes up 96% of the spins' squared length, with the same weights."]}, "run_times": {"this_property": ["r²SCAN single point, 2 runs (7 atoms): 18 s (48 k-points) and 39 s (243 k-points) on 4 vCPUs (Intel Xeon).", "r²SCAN single point with band energies, 2 runs (7 atoms, 48 k-points): 20 s (bands at 13 k-points) and 33 s (bands at 107 k-points) on 4 vCPUs (Intel Xeon).", "r²SCAN+SOC single point with band energies (7 atoms, 48 k-points, with a search for the band edges over many further k-points): 28 s on 16 vCPUs (AMD EPYC).", "Together these used 15 vCPU-minutes."]}}